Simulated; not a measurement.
{"formula": "TiTa2O6", "space_group": "C2/m", "property": "magnetic ordering temperature, exchange couplings and magnons", "method": {"name": "r²SCAN linear response, with a classical Monte Carlo", "program": "The DFT code and UppASD 6.0.2", "known_error": "On insulators it came within a fifth of the measured ordering temperature for 10 of 16 in our first test, but within a quarter for only 3 of 11 in a second, where it gave 0.5 to 5 times the measured one."}, "notes": ["The spins are turned slightly, with all the electrons free to relax, and the energy is mapped on E = −Σ J e·e over pairs of unit vectors, so a positive J favours parallel spins.", "The response is on a k-mesh of 144 points, with 192 empty bands and a smearing of 0.05 eV.", "The response leaves out the U with which the crystal was relaxed.", "The Curie–Weiss temperature is much rougher than an ordering temperature, and can have the wrong sign where couplings compete.", "A coupling's neighbours are the number of such pairs that an atom of its first site has, on average.", "With the same couplings, quantum spins S would have mean-field and Curie–Weiss temperatures (S + 1)/S times as large as these classical ones.", "The values leave out spin–orbit coupling.", "The remaining notes are on the crystal's structure and ground state.", "r²SCAN+U can choose the wrong magnetic order, or give one to a crystal that really has none.", "A U can give moments to a compound with one d electron that really has none, as it does the metal SrVO₃, and VO₂, whose ions really pair."], "caution": "Some of these results are doubtful; see the notes after them.", "structure": {"cell": {"a": 9.036, "b": 6.807, "c": 7.383, "beta": 114.06}, "sites": [["Ti", "4i", 0.3387, 0, 0.3366], ["Ta", "2a", 0, 0, 0], ["Ta", "2c", 0, 0, 0.5], ["Ta", "4i", 0.323, 0, 0.8147], ["O", "4g", 0, 0.2999, 0], ["O", "4i", 0.0903, 0, 0.2946], ["O", "4i", 0.2253, 0, 0.0228], ["O", "4i", 0.4305, 0, 0.64], ["O", "8j", 0.1702, 0.2099, 0.6703]], "relaxed_in": "r²SCAN+U (U = 1.4 eV on Ti)", "starting_structure": "a calculated one from the Materials Project"}, "values": {"neel_temperature_K": 39, "mean_field_temperature_K": 306, "curie_weiss_temperature_K": -293, "model_keeps_the_order": true, "magnon_bandwidth_meV": 114, "fastest_magnon_speed_km_per_s": 65, "slowest_magnon_speed_km_per_s": 24, "mean_spins_with_what_they_induce_μB": {"Ti": 0.8}, "chief_couplings": [{"pair": "Ti–Ti", "distance_Å": 2.93, "neighbours": 1, "spins": "opposed", "J_meV": -71.6}, {"pair": "Ti–Ti", "distance_Å": 4.81, "neighbours": 2, "spins": "opposed", "J_meV": -0.7}, {"pair": "Ti–Ti", "distance_Å": 6.11, "neighbours": 1, "spins": "opposed", "J_meV": -2.9}]}, "ground_state": {"method": "r²SCAN+U", "program": "dft", "energy_above_hull_meV_per_atom": 35, "magnetic_order": "antiferromagnetic"}, "notes_on_the_results": {"notes": ["In this calculation it has a gap of only 0.06 eV. That is judged on a k-mesh, between whose points so narrow a gap may close.", "All of one atom's couplings add up to: Ti +79.1 meV. In such a sum each counts as positive where it favours this order. The model fades them out between 7 and 14 Å, and each sum is of the faded ones, though the chief couplings are given whole. In the model, parallel spins lie 77 meV per spin above this order, with the structure held.", "In the model this order is stable against every small turn, so no spiral, canting or other order lies lower.", "The magnons are from linear spin-wave theory without anisotropy. The highest magnons lie above this calculation's gap of about 0.06 eV, though the theory assumes that they lie far below the electrons' own excitations. So their bandwidth may be far too high."]}, "run_times": {"this_property": ["r²SCAN single point (18 atoms, 75 k-points, spin-polarised, light settings): 21 s on 16 vCPUs (AMD EPYC).", "r²SCAN single point with exchange couplings (18 atoms, 144 k-points, spin-polarised): 11 min on 16 vCPUs (Intel Xeon).", "UppASD, classical Heisenberg Monte Carlo temperature scan with the model's ground state and spin waves (2 spins and 113 couplings per cell, supercells of some thousands of spins): 18 s on 16 vCPUs (Intel Xeon).", "Together these used 3.1 vCPU-hours."]}}